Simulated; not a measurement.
{"fragment": "C", "formula": "C", "covered_by": "CO*, 8 in the cell, or 8.5 a nm²", "face": "NiAl(110)", "about": "Part of a network of reactions for the thermal atomic layer deposition of NiAl on itself. The slab was cut from the crystal at rev-vdW-DF2's lattice (a = 2.881 Å), and is 6.2 Å thick, with its lowest 50% of atoms held and Al and Ni outermost. In rev-vdW-DF2 it had the lowest surface energy of 8 endings of 5 low-index faces that aren't polar, each in its smallest cell, at chemical potentials midway between those of the film's equilibria with its two neighbouring solids. In rev-vdW-DF2's tests of this slab with Cl, CO and an adatom, a finer k-mesh than the energies' moved an energy of adsorption by up to 0.02 eV (1.2%), a wider cell (where the site was the same) by 0.01 eV (1.1%), and more held layers by 0.04 eV (2.9%), where the percentages are of those energies' mean size.", "method": "Plane-wave PAW DFT in our DFT code. rev-vdW-DF2 made the structures and vibrations, from starts that learned potentials proposed, and r²SCAN+rVV10, optB88-vdW and RPBE are single points on those structures. optB88-vdW is close kin to rev-vdW-DF2, so their agreement shows little. RPBE has no dispersion, so it binds large fragments too weakly, to the slab and to each other. A star marks what is adsorbed. Energies are electronic, with no zero-point energy unless they say so. PET-MAD ran with D3 dispersion. The slab is Al32Ni32, with its lowest 32 atoms held, in a cell of 0.94 nm² by 22.5 Å, with a dipole correction. Its k-mesh is 2×2 shifted for structures and 3×3 for energies, which are extrapolated from a Gaussian smearing of 0.2 eV. Each energy had a search for lower electronic states. rev-vdW-DF2's also tested for a magnet, and the other methods have spin only where it found one. In a bond or a structure the slab's atoms are marked (s) and the layer's (l), and z is from the slab's highest atom under the layer alone. Atoms count as bonded within 1.22 times the sum of their covalent radii plus 0.1 Å, and hollows of different stacking aren't told apart. Wavenumbers are with the slab held still, so by the reduced mass the stretch of a bond to one of its atoms is too low, by up to about half where that atom is much the lighter. The layer is held still too, so the stretch of a heavy atom's bond to one of its light atoms can be several times too low. The layer's copies are spectators, and whatever the equation names is added to them. Every structure has that same count, which stay whole on the slab but are arranged anew, and its energy is taken against the layer alone, as its own search arranged it, which needn't be the lowest way. What is added can squeeze the spectators into the rest of a small cell, which can cost more than on a wide face at this coverage. Only a metal atom that is added, bare or in a complex, may bond to spectators, and not if one of its ligands is their like. Any other bond to one counts as another species, and so as another step. Whether such a layer would form, or last at a process's temperature, isn't tested here.", "the_layer_alone_in_rev-vdW-DF2": {"copies_by_their_bonds": {"C to 1 Ni": 8}}, "known_errors": ["Against 9 binding energies of H, O and small molecules on Ru, Rh and Ir, derived from measurements, the mean absolute error was 0.33 eV (29% of the mean size) in rev-vdW-DF2, 0.49 (43%) in r²SCAN+rVV10, 0.33 (29%) in optB88-vdW and 0.29 (25%) in RPBE. In rev-vdW-DF2, all of them were too strong. RPBE's error is mostly that of NH₃ and two alkanes, which it binds too weakly or not at all. In rev-vdW-DF2, 7 differences between them of over 0.2 eV (0.61 on average) were 25% off, and 100% had the right sign. So rev-vdW-DF2 missed our pass mark (0.2 eV and 25%, with differences under 50% off and 85% right in sign). Trends between faces are barely tested. No measured case had a halogen, a precursor or a large ligand, or was on Mo or a compound.", "That check is of clean faces. Among spectators only two values were checked, water's binding among O on Ru and CO's barrier to burning among O on Rh (with 0.44 of a layer, against the measured 0.5), and the mean absolute error was 0.18 eV (20% of the mean size) in rev-vdW-DF2, 0.33 (37%) in r²SCAN+rVV10, 0.18 (21%) in optB88-vdW and 0.27 (30%) in RPBE. These are too few for a pass.", "A lower arrangement may exist. A fragment that is no step's reactant has seldom had such a start.", "Of 161 random states and tops on covered faces, a search twice as long from another seed found one lower by over 0.1 eV for 29 (18%), by 1.12 eV at most, and only a higher one for 25. It found one for 1 of the 2 that had none.", "In 14 random cases with no spin in the narrower cells, VASP's r²SCAN+rVV10 gave the saddles' heights over their two ends within 0.008 eV of this program's on average (1.0% of their mean size), and 0.04 eV at worst."], "search": "The learned potential PET-MAD relaxed 64 starts, and then 32 changes to the lowest. Some were set aside, as two spectators came within bonding distance (8 starts); a spectator rose out of contact with the slab (5 starts); one of the slab's atoms left its site (1 start). Another learned potential relaxed the lowest again. DFT relaxed 5 of the proposed structures.", "reaction": "CH4(g) → C* + 2 H2(g)", "its_energy_eV": {"covered": {"rev-vdW-DF2": 3.24, "r²SCAN+rVV10": 3.65, "optB88-vdW": 3.12, "RPBE": 3.52, "range": "0.53 eV, 16% of their mean size (0.53 eV without RPBE)", "signs": "agree"}, "clean": {"rev-vdW-DF2": 2.02, "r²SCAN+rVV10": 2.08, "optB88-vdW": 2.0, "RPBE": 2.4}}, "rise_from_the_clean_face_eV": {"rev-vdW-DF2": 1.23, "r²SCAN+rVV10": 1.58, "optB88-vdW": 1.12, "RPBE": 1.12, "range": "0.46 eV, 36% of their mean size (0.46 eV without RPBE)", "signs": "agree"}, "in_rev-vdW-DF2": {"bonded": "C to 3 Al and 2 Ni", "bonded_on_the_clean_face": "C to 3 Al and 2 Ni", "bonds_to_the_slab_Å": {"C1–Al(s)": [1.99, 1.99, 2.13], "C1–Ni(s)": [1.99, 2.04]}, "bader_charge_e": -2.09, "work_function_eV": {"the_layer_alone": 5.56, "with_it": 5.54}, "wavenumbers_cm-1": "328 503 617", "to_the_nearest_spectators_Å": ["C1–C(l) 2.88", "C1–C(l) 3.02", "C1–C(l) 3.79"], "structure_Å": "C1 0.00 0.00 0.05; Al(s) 0.21 0.29 -2.06; Al(s) -1.41 1.38 -0.15; Al(s) 1.76 -0.90 -0.15; Ni(s) 1.20 1.63 0.28; Ni(s) -1.00 -1.33 1.15; C(l) 1.35 1.57 2.05; C(l) -1.15 -0.58 2.78; C(l) -1.53 -3.04 1.72"}, "notes_on_the_results": {"doubts": ["C*, with the layer, moves an atom of the slab by about 1.54 Å, so it doesn't simply lie on the face as that was cut."]}, "run_times": ["a search for a fragment's layers with the learned potential PET-MAD (104 atoms): 2,151 s on 16 vCPUs (AMD EPYC).", "anneals by molecular dynamics, and relaxations with a learned potential, and not DFT (80 atoms): 96 s on one shared H100.", "relaxations with a learned potential, and not DFT, 2 runs (80 to 81 atoms): 1 to 2 s each on one shared H100.", "rev-vdW-DF2 relaxation of a slab in our DFT code, 10 runs (80 to 81 atoms): 68 to 399 s each on 16 vCPUs (AMD EPYC, Intel Xeon).", "rev-vdW-DF2 single point on a slab in our DFT code, with a search for lower electronic states, 4 runs (80 to 81 atoms): 16 to 282 s each on 16 vCPUs (AMD EPYC).", "a search for a fragment's poses with the learned potential PET-MAD (65 atoms): 40 s on 16 vCPUs (AMD EPYC).", "a search for a fragment's poses among spectators with the learned potential PET-MAD (81 atoms): 299 s on 16 vCPUs (AMD EPYC).", "r²SCAN+rVV10 single point on a slab in our DFT code, with a search for lower electronic states, 2 runs (80 to 81 atoms): 77 to 151 s each on 16 vCPUs (AMD EPYC, Intel Xeon).", "optB88-vdW single point on a slab in our DFT code, with a search for lower electronic states, 2 runs (80 to 81 atoms): 29 to 39 s each on 16 vCPUs (AMD EPYC).", "RPBE single point on a slab in our DFT code, with a search for lower electronic states, 2 runs (80 to 81 atoms): 20 to 51 s each on 16 vCPUs (AMD EPYC, Intel Xeon).", "rev-vdW-DF2 force constants of an adsorbate by finite differences in our DFT code (81 atoms): 63 s on 16 vCPUs (AMD EPYC)."]}